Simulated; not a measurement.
{"formula": "TiCrSi", "space_group": "P-62m", "property": "magnetic moments under pressure", "method": {"name": "r²SCAN, from cells of slightly less and more volume with the shape and atoms relaxed, at 0 K", "program": "dft", "known_error": "In our tests of r²SCAN on three strongly magnetic metals, the net moment's fall with pressure was within 12% of the measured one in two of them, but three times too small in YFe₂, and in 29 crystals whose d ln m/d ln V was 1 or more, another meta-GGA found no magnetic order in half, and typically differed by a factor of two in the rest."}, "notes": ["The remaining notes are on the crystal's structure and ground state.", "r²SCAN puts the magnetic metals Cr, Fe and Co too low in energy beside many of their compounds, so one that has been made can seem unstable, most of all where that element is among its competing phases.", "r²SCAN can give a metal moments that are too large, or that the real one lacks, and can choose the wrong order."], "caution": "Some of these results are doubtful; see the notes after them.", "values": {"log_moment_slope_with_log_volume": null, "hydrostatic_bulk_modulus_GPa": null}, "structure": {"cell": {"a": 6.585, "c": 3.319}, "sites": [["Ti", "3f", 0.4066, 0, 0], ["Cr", "3g", 0.7456, 0, 0.5], ["Si", "1a", 0, 0, 0], ["Si", "2d", "1/3", "2/3", 0.5]], "relaxed_in": "r²SCAN", "starting_structure": "a calculated one from the Open Quantum Materials Database"}, "ground_state": {"method": "r²SCAN", "program": "dft", "energy_above_hull_meV_per_atom": 1, "magnetic_order": "ferromagnetic"}, "notes_on_the_results": {"notes": ["Under pressure the cell's shape doesn't follow smoothly, so the numbers that follow may be far off, and don't count as results. With 2% less and more volume (steps of 0.02 in ln V), and the shape and atoms relaxed, in the same magnetic order, the pressure changes by +3.44 and −2.98 GPa, which is a bulk modulus of 160 GPa. Each 1% of volume changes a by 0.37% and c by 0.25%. The integral of the spin density's size, which is 0.89 μB per atom, changes by −4.63% when squeezed and by +6.29% when stretched, so d ln m/d ln V is 2.73. The net moment changes by −0.010 and +0.030 μB per formula unit."]}, "run_times": {"this_property": ["r²SCAN relaxation in a fixed cell, 7 runs (9 atoms, 960 k-points, spin-polarised): from 14 s (1 step) to 36 s (4 steps) on 16 vCPUs (AMD EPYC), summing to 3.0 min."]}}